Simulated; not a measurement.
{"formula": "YbPO4", "space_group": "I4_1/amd", "property": "a calculation that gave no result", "of": "the optical frequencies, with the atoms that move in each", "method": {"name": "lattice dynamics at Γ, starting from the crystal as relaxed in optB88-vdW", "program": "VASP 6.6.1", "in_general": "The harmonic frequencies at the zone centre of the primitive cell are calculated in the ground state's own method and magnetic order, for a metal or an insulator. They leave out the longitudinal shift, anharmonicity and the rest of the zone, so they can't show that a crystal is stable. Against 15 or more crystals' measurements, r²SCAN's and HSE06's highest frequency was typically 2 or 3% off, more if soft. Our DFT code gives the force constants, or VASP the forces on displaced atoms, from which our own scripts take them. The scripts impose the crystal's symmetry and the acoustic sum rule, and find the modes."}, "notes": ["Its times may leave out other runs that it had begun."], "structure": {"origin_choice": 2, "cell": {"a": 6.874, "c": 6.051}, "sites": [["Yb", "4a", 0, 0.75, 0.125], ["P", "4b", 0, 0.25, 0.375], ["O", "16h", 0, 0.0738, 0.2147]], "relaxed_in": "optB88-vdW", "starting_structure": "a measured one from the Crystallography Open Database"}, "notes_on_the_results": {"notes": ["It was stopped before it finished."]}, "run_times": {"this_calculation": ["VASP, optB88-vdW forces in one displaced cell for Γ phonons, unfinished (12 atoms, 9×9×9 k-mesh, spin-polarised): 4.0 h on 16 vCPUs (AMD EPYC)."]}}